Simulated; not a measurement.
{"formula": "SrCF", "space_group": "C2/m", "property": "relaxed structure and formation energy", "method": {"name": "r²SCAN", "program": "dft", "known_error": "On oxides and halides in our tests, it missed measured formation enthalpies by 0.07 eV per atom and volumes by 1% on average. Its competing phases and elements may have used any of our builds. Put on one zero, their energies agreed within 0.13 meV per atom in nine of ten, but about one magnetic run in fifty ended in another state."}, "notes": ["A learned potential took the relaxation's first steps, and DFT finished it. No distortion of lower symmetry was looked for, except any that an order of spins or orbitals brings, so the crystal may be unstable against one.", "The hull is built from a list of measured and predicted phases of these elements, in the same method. Most of those were relaxed by a learned potential and then loosely by DFT, which in a few left the potential's cell as it was.", "Our list of phases has no other structure of this formula, so none was compared.", "The gap in r²SCAN is typically 20 to 30% too narrow, by our tests."], "structure": {"cell": {"a": 7.198, "b": 4.097, "c": 7.235, "beta": 95.52}, "sites": [["Sr", "4i", 0.1469, 0, 0.2676], ["C", "4i", 0.453, 0, 0.0682], ["F", "4i", 0.1775, 0, 0.613]], "relaxed_in": "r²SCAN", "before_relaxation": {"source": "a calculated one from the Alexandria database", "space_group": "C2/m", "cell": {"a": 7.249, "b": 4.134, "c": 7.301, "beta": 95.4}, "sites": [["Sr", "4i", 0.1479, 0, 0.2662], ["C", "4i", 0.4536, 0, 0.0687], ["F", "4i", 0.1776, 0, 0.6138]]}}, "values": {"formation_energy_eV_per_atom": -2.178, "energy_above_hull_meV_per_atom": 16, "cohesive_energy_eV_per_atom": 5.61, "band_gap_eV": 3.97, "gap_is_direct": false, "least_direct_gap_eV": 4.15, "density_g_per_cm3": 3.71, "volume_Å3_per_atom": 17.7, "magnetic_order": "none", "dimensions_of_bonding": 3, "is_polar": false, "nearest_neighbours_Å": {"C–C": 1.25, "Sr–F": 2.49}, "neighbours": {"Sr": "4 F (1 at 2.49, 2 at 2.52 and 1 at 2.57 Å) and 3 C (1 at 2.75 and 2 at 2.80 Å) [2 more C at 3.21 Å]", "C": "1 C at 1.25 Å and 3 Sr (1 at 2.75 and 2 at 2.80 Å)", "F": "4 Sr (1 at 2.49, 2 at 2.52 and 1 at 2.57 Å)"}, "lowest_mixture_of_other_formulas": [{"formula": "SrF2", "space_group": "Fm-3m", "share_of_atoms": 0.5, "formation_energy_eV_per_atom": -4.24, "structure_is_from": "the Materials Project"}, {"formula": "Sr2C3", "space_group": "C2/m", "share_of_atoms": 0.37, "formation_energy_eV_per_atom": -0.172, "structure_is_from": "our own calculations"}, {"formula": "SrC6", "space_group": "P6_3/mmc", "share_of_atoms": 0.13, "formation_energy_eV_per_atom": -0.081, "structure_is_from": "the Materials Project"}], "energy_above_that_mixture_meV_per_atom": 16}, "notes_on_the_results": {"notes": ["Through its 3 C and 4 F, Sr shares edges with 9 Sr.", "The formation energy is relative to fcc Sr (ferromagnetic in r²SCAN, unlike the real metal; the moments lower that metal by about 8 meV per Sr atom), graphite and F₂ molecules.", "No moments survive from a start with parallel spins.", "The band gap is indirect, from the zone-boundary point k = (1, 0, −0.5) to the zone-boundary point k = (0.5, 0.5, 0). The least direct gap lies at the zone-boundary point k = (0.5, 0.5, 0). Here k is in the reciprocal axes of the conventional cell."]}, "run_times": {"relaxation_and_ground_state": ["The learned potential PET-MAD, first guess at the structure, which DFT may not use (6 atoms): 14 s on 4 vCPUs (AMD EPYC).", "r²SCAN single point, 2 runs (6 atoms): 9 s (96 k-points, spin-polarised) and 13 s (405 k-points) on 4 vCPUs (AMD EPYC).", "r²SCAN relaxation (6 atoms, 96 k-points, 4 steps): 10 s on 4 vCPUs (AMD EPYC).", "r²SCAN single point with band energies, 3 runs (6 atoms, 96 k-points): from 7 s (bands at 30 k-points) to 14 s (bands at 163 k-points) on 4 vCPUs (AMD EPYC), summing to 31 s.", "Together these used 5.1 vCPU-minutes."]}}